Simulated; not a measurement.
{"formula": "Ca2MgAu3Ga4", "space_group": "P-4m2", "property": "optical response and colour of a metal", "method": {"name": "r²SCAN", "program": "dft", "known_error": "In our tests on 21 metals, its reflectance near 633 nm missed the measured one by 4 percentage points in the median, but by 19 to 28 in copper, TiN and AuAl₂, and in an earlier test by 38 in VN."}, "notes": ["The spectrum is that of independent particles, without local fields or spin–orbit coupling. The free electrons' damping isn't calculated, but taken as 0.1 eV. The transitions between bands are smeared by 0.1 eV, and their lifetimes, which would smooth peaks and dips, are left out.", "A reflectance is a flat surface's at normal incidence, and the colour is that of its mirror reflection in daylight. They and ε are means over polarisations. The film is free-standing and has that mean ε, and the sunlight is AM1.5G. The sphere is far smaller than the wavelength, and a value for a range is a mean over photon energy. The dip is the lowest clear local minimum from 390 to 750 nm, and its place is only rough.", "r²SCAN puts the filled d bands of Au too high, so any transitions from them begin too low, in a true metal by some tenths of an eV.", "The lowest plasmon is taken as the first energy at which ε₁ rises through zero with an ε₂ under 2, or under 5 if that zero is sharp. The strongest peak of energy loss can lie far higher. Over 8 eV ε₁ often grazes zero, so the plasmon can be many eV wide, and another zero could have counted. Its energy hasn't been tested against measurement."], "structure": {"cell": {"a": 4.199, "c": 11.558}, "sites": [["Ca", "2g", 0, 0.5, 0.2561], ["Mg", "1a", 0, 0, 0], ["Au", "1b", 0.5, 0.5, 0], ["Au", "2g", 0, 0.5, 0.6358], ["Ga", "1c", 0.5, 0.5, 0.5], ["Ga", "1d", 0, 0, 0.5], ["Ga", "2g", 0, 0.5, 0.8535]], "relaxed_in": "r²SCAN", "starting_structure": "a calculated one from the Alexandria database"}, "values": {"unscreened_plasma_energy_of_free_electrons_eV": 5.98, "least_unscreened_plasma_energy_over_polarisations_eV": 5.46, "polarisation_of_plasmon_and_onset": "across c", "lowest_plasmon_eV": 12.45, "interband_onset_eV": null, "reflectance_percent": {"450 nm": 49, "550 nm": 67, "633 nm": 65, "650 nm": 65}, "permittivity_at_633_nm": {"ε1": -9.3, "ε2": 14}, "dip_in_reflectance": {"wavelength_nm": 700, "reflectance_percent": 64}, "interband_ε2": {"0.5 eV": 85, "0.75 eV": 37, "1 eV": 21, "1.25 eV": 14, "1.5 eV": 10, "2 eV": 14, "3 eV": 8.4, "5 eV": 5.3}, "plasmonic_quality_−ε1/ε2_at_633_nm": 0.65, "colour_CIELAB": {"L*": 84, "a*": -2, "b*": 15, "C*": 15}, "sunlight_absorbed_by_an_opaque_piece_percent": 29, "daylight_through_a_10_nm_film_percent": 37, "width_of_hyperbolic_range_eV": 0.0, "absorption_of_a_small_sphere_in_water_um2_per_um3": {"400 to 700 nm": 27, "700 to 1350 nm": 4.9}, "mean_interband_ε2_from_800_to_2500_nm": 28}, "ground_state": {"method": "r²SCAN", "program": "dft", "energy_above_hull_meV_per_atom": 66, "magnetic_order": "none"}, "notes_on_the_results": {"notes": ["The free electrons' plasma energy is 5.98 eV (6.2 across c and 5.5 along c). The plasmon is given for light polarised across c, where the crystal conducts best. With the transitions between bands, the lowest plasmon lies at 12.45 eV, where that polarisation's ε₁ rises through zero and ε₂, with the free electrons' part, is 0.98.", "Up to 8 eV, the mean ε₂ of the transitions between bands has a local peak of 14 at 1.9 eV. For light polarised across c, the ε₂ of the transitions between bands is already over 1 at 0.3 eV, the lowest energy that is looked at, so no onset is given. A clear window, in which it stays under 1 just above the plasmon, is looked for only where the plasmon lies under 5 eV.", "At 633 nm, depending on the polarisation, it reflects 63% across c and 69% along c, a contrast of 6 points.", "The absorption of a small sphere of it in water has no strong, clear peak between 0.5 and 5 eV, but rises to 92 μm² per μm³ by 5 eV. The sphere's plasmon needs ε₁ near −3.5 and a small ε₂.", "From 3.64 eV to 3.84 eV, ε₁ is negative for one polarisation and positive for another. But to count as hyperbolic it has to be larger in size than ε₂ in both, and no such range is 0.05 eV wide. Within that stretch it comes nearest at 3.76 eV, where ε is −1.9 + 6.8i across c and 0.50 + 10i along c."]}, "run_times": {"this_property": ["r²SCAN single point with independent-particle optics (10 atoms, 288 k-points, 142 bands, k·p interpolation between the k-points): 2.0 min on 4 vCPUs (AMD EPYC)."]}}